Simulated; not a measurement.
{"formula": "Mn2P2S7", "space_group": "C2", "property": "band gap and magnetic moments under pressure", "method": {"name": "r²SCAN, from cells of slightly less and more volume with the shape and atoms relaxed, at 0 K", "program": "dft", "known_error": "In our tests of r²SCAN on nine mostly stiff crystals without moments, the gap's dE/d ln V was on average 1.0 eV from the measured one and its dE/dP 7 meV per GPa, though a soft crystal's error per GPa can be many times that, and those tests say nothing of a magnet's slopes."}, "notes": ["The remaining notes are on the crystal's structure and ground state.", "r²SCAN can choose the wrong magnetic order, or give one to a crystal that really has none."], "caution": "Some of these results are doubtful; see the notes after them.", "values": {"gap_slope_with_pressure_meV_per_GPa": -23.3, "gap_slope_with_log_volume_eV": 0.59, "least_direct_gap_slope_with_log_volume_eV": null, "log_moment_slope_with_log_volume": 0.07, "hydrostatic_bulk_modulus_GPa": 25.2}, "structure": {"cell": {"a": 10.71, "b": 5.809, "c": 8.414, "beta": 106.9}, "sites": [["Mn", "4c", 0.1974, 0, 0.6495], ["P", "4c", 0.0842, 0.97, 0.2063], ["S", "2a", 0, 0.1929, 0], ["S", "4c", 0.0414, 0.7604, 0.7294], ["S", "4c", 0.1407, 0.2232, 0.3898], ["S", "4c", 0.2306, 0.8027, 0.1524]], "relaxed_in": "r²SCAN", "starting_structure": "a calculated one from the Open Quantum Materials Database"}, "ground_state": {"method": "r²SCAN", "program": "dft", "energy_above_hull_meV_per_atom": 54, "band_gap_eV": 1.92, "magnetic_order": "antiferromagnetic"}, "notes_on_the_results": {"notes": ["With 2% less and more volume (steps of 0.02 in ln V), and the shape and atoms relaxed, in the same magnetic order, the pressure changes by +0.54 and −0.47 GPa, which is a bulk modulus of 25.2 GPa. Each 1% of volume changes a by 0.17%, b by 0.51% and c by 0.44%, and the angles too.", "The r²SCAN gap changes by −13 meV when squeezed and by +11 meV when stretched, so dE/d ln V is 0.59 eV and dE/dP is −23.3 meV per GPa.", "The least direct gap changes by −10 meV when squeezed and by +1 meV when stretched. Those make no single slope. The squeezed side alone gives a dE/d ln V of 0.51 eV and the stretched side 0.03, and neither counts as a result.", "The integral of the spin density's size, which is 0.88 μB per atom, changes by −0.14% when squeezed and by +0.13% when stretched, so d ln m/d ln V is 0.07.", "A slope of under 1 eV in the volume is within the method's error, so even its sign is unsure.", "The remaining notes are on the crystal's structure and ground state.", "Without a U, the gap in r²SCAN of a compound with moments on an open d shell can be several times too narrow."]}, "run_times": {"this_property": ["r²SCAN relaxation in a fixed cell, 7 runs (22 atoms, 100 k-points, spin-polarised): from 44 s (4 steps) to 98 s (7 steps) on 16 vCPUs (AMD EPYC), summing to 7.3 min.", "r²SCAN single point with band energies, 3 runs (22 atoms, 100 k-points, bands at 27 k-points, spin-polarised): 28 to 32 s each on 16 vCPUs (AMD EPYC), summing to 88 s.", "Together these used 2.3 vCPU-hours."]}}